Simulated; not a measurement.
{"material": "Ti(0001) on SrO(001) (rock salt structure)", "family": "metal films on oxides and halides", "design": {"metal": "Ti(0001)", "substrate": "SrO(001)"}, "interface": "Ti(0001) on SrO(001) (rock salt structure)", "metal_structure": "hcp", "model": "A clean film on a clean face, at 0 K. It is strained to a common cell with at least six of its atoms to a layer, and never to a smaller one or a multiple of that, even where the two lattices match, so it usually meets the face at many different sites. The work of adhesion is the work to part them, or twice the metal's surface energy if that is less. The contact angle follows from it by the Young–Dupré equation.", "method": "r²SCAN+rVV10 with PAW at 450 eV, in the DFT code. The learned potential PET-MAD searched for the face's reconstruction and the film's placing, and DFT relaxed the lowest that it found, with the ceramic's lower half held and the film's outer layers rigid. There is no dipole correction. Each material's crystal and surface energy, and an insulator's band edges, were calculated once beforehand, and aren't among this design's timed runs.", "check_against_measurements": {"summary": "The work of adhesion was compared with published wetting, mostly read at second hand (Harding 1970, Ogino 1973, Li 1992, Gladkikh 2015, and others). Nearly all is of liquid drops, whose works were divided by 0.78, the median ratio of the liquids' measured tensions to the calculated surface energies. On 46 pairs, changes were 0.73 J/m² off, against 0.84 for predicting none, but changes of substrate alone were no better than predicting none, and Fe, Co and Ni on silica came out about 1 J/m² too low. So the least change is supported only for a change of metal. A single contact angle, fitted to all pairs, does better, at 0.60. Pairs that reacted in the laboratory were left out, though some are allowed here, such as Ti on MgO. The angle was not scored, and the height and the barrier are unchecked. Three pairs that were found later, on Y₂O₃ and BaTiO₃, were missed by 0.4 to 0.6 J/m², and leave those figures nearly as they are. Only 16 of the listed crystals were compared, so the rest are unchecked, as are films of Sb, Bi and compounds.", "properties": {"work of adhesion": {"bar": "missed, with an error in a change of 0.73 J/m² where at most 0.45 was allowed, and 73% of signs right where 80% were needed", "least_change_taken_as_resolved": "0.8 J/m²"}}, "failed": {"a work of adhesion's change between two substrates": "an error in a change of 0.68 J/m², against a bar of 0.45 and 0.60 for predicting no change"}}, "warnings": ["A barrier below about 1 eV may be no barrier at all, since r²SCAN's Fermi level stops near its own conduction edge, which lies up to 0.8 eV below HSE06's."], "caution": "Some of these results are doubtful; see the notes after them.", "work_of_adhesion_J_per_m2": 1.63, "work_to_part_J_per_m2": 1.63, "work_to_part_before_sides_relax_J_per_m2": 2.6, "work_to_part_by_PET_MAD_J_per_m2": 1.47, "given_back_as_sides_relax_J_per_m2": {"film": 0.72, "ceramic": 0.25}, "contact_angle_degrees": 109, "metal_surface_energy_J_per_m2": 2.4, "ceramic_surface_energy_mean_of_both_faces_J_per_m2": 0.76, "first_layer_above_highest_ceramic_atom_angstrom": 2.38, "first_layer_to_nearest_ceramic_atom": {"Ti–O": {"least_angstrom": 2.0, "mean_angstrom": 2.83, "film_atoms": 9, "film_atoms_near_the_least": 5, "near_means_within_angstrom": 0.35}, "Ti–Sr": {"least_angstrom": 3.03, "mean_angstrom": 3.14, "film_atoms": 9, "film_atoms_near_the_least": 9, "near_means_within_angstrom": 0.35}}, "in_the_top_angstrom_of_a_cell_of_the_bare_face": "1 Sr and 1 O", "area_angstrom2": 66.1, "film_principal_strains": [0.0136, -0.0247], "angle_as_laid_between_film_shortest_in_plane_bond_and_face_shortest_repeat_degrees": 15.9, "k_mesh": [5, 2, 1], "electron_barrier_with_HSE06_edges_eV": 0.56, "ceramic_HSE06_gap_on_its_mesh_eV": 4.79, "barrier_range_over_the_middle_atoms_eV": 0.67, "barrier_definition": "The bulk's HSE06 conduction edge, lined up on the electrostatic potential at the slab's middle atoms, less the slab's r²SCAN+rVV10 Fermi level. The range is the span of those atoms' line-ups. That span is between single sites of a thin, relaxed slab, and isn't the mean's error. In 173 test designs the innermost atoms alone moved the mean by at most about 0.25 eV.", "bulk_HSE06_and_r2SCAN_edges_seconds_on_16_CPUs": 6, "structure_relaxed_by_PET_MAD": {"cell_angstrom": [[3.635, 3.635, 0.0], [-7.269, 10.904, 0.0], [0.0, 0.0, 28.517]], "elements": ["O", "O", "O", "O", "O", "Sr", "Sr", "Sr", "Sr", "Sr", "O", "O", "O", "O", "O", "Sr", "Sr", "Sr", "Sr", "Sr", "O", "O", "O", "O", "O", "Sr", "Sr", "Sr", "Sr", "Sr", "O", "O", "O", "O", "O", "Sr", "Sr", "Sr", "Sr", "Sr", "Ti", "Ti", "Ti", "Ti", "Ti", "Ti", "Ti", "Ti", "Ti", "Ti", "Ti", "Ti", "Ti", "Ti", "Ti", "Ti", "Ti", "Ti", "Ti", "Ti", "Ti", "Ti", "Ti", "Ti", "Ti", "Ti", "Ti", "Ti", "Ti", "Ti", "Ti", "Ti", "Ti", "Ti", "Ti", "Ti"], "positions_angstrom": [[-1.817, 9.086, 5.555], [-5.452, 9.086, 5.555], [-5.452, 12.721, 5.555], [1.817, 5.451, 5.555], [-1.817, 5.451, 5.555], [-3.635, 7.269, 5.5], [-3.635, 10.904, 5.5], [-3.635, 14.538, 5.5], [-0.0, 3.634, 5.5], [-0.0, 7.269, 5.5], [-3.635, 7.27, 8.036], [-3.635, 10.904, 8.036], [0.0, 0.0, 8.036], [-0.0, 3.635, 8.036], [0.0, 7.27, 8.036], [-1.817, 9.087, 8.036], [-5.452, 9.087, 8.036], [1.817, 1.817, 8.036], [1.817, 5.452, 8.036], [-1.817, 5.452, 8.036], [-1.828, 9.084, 10.679], [-5.434, 9.107, 10.68], [1.816, 1.805, 10.684], [1.822, 5.428, 10.654], [-1.818, 5.473, 10.642], [-3.646, 7.272, 10.573], [-3.618, 10.923, 10.586], [0.003, -0.014, 10.574], [-0.014, 3.631, 10.589], [0.021, 7.274, 10.584], [-3.727, 7.282, 13.406], [-3.558, 10.98, 13.475], [-7.243, 10.809, 13.438], [-0.075, 3.625, 13.348], [0.099, 7.29, 13.34], [-1.837, 9.051, 13.237], [-5.362, 9.168, 13.246], [-5.485, 12.701, 13.253], [1.841, 5.353, 13.206], [-1.816, 5.563, 13.186], [3.382, 7.298, 15.336], [1.717, 5.159, 16.438], [5.195, 5.463, 16.421], [1.773, 9.398, 16.402], [0.271, 7.281, 15.319], [-0.246, 10.886, 15.432], [1.788, 12.437, 16.382], [-3.604, 14.281, 15.466], [0.236, 14.783, 15.477], [3.257, 9.314, 18.46], [2.37, 6.771, 18.186], [5.041, 7.185, 18.535], [0.706, 11.234, 18.353], [0.048, 8.383, 18.31], [-1.216, 13.223, 17.22], [-2.124, 10.432, 18.348], [4.079, 4.278, 18.315], [-0.275, 15.944, 18.298], [3.306, 7.579, 20.704], [2.498, 4.752, 20.704], [5.325, 5.559, 20.704], [1.287, 9.598, 20.704], [0.479, 6.771, 20.704], [-0.732, 11.617, 20.704], [2.094, 12.425, 20.704], [-2.752, 13.637, 20.704], [0.075, 14.444, 20.704], [2.902, 9.194, 23.017], [2.095, 6.367, 23.017], [4.922, 7.175, 23.017], [0.883, 11.213, 23.017], [0.075, 8.386, 23.017], [-1.136, 13.233, 23.017], [-1.944, 10.406, 23.017], [4.114, 4.348, 23.017], [-0.329, 16.06, 23.017]]}, "structure_relaxed_by_DFT": {"cell_angstrom": [[3.635, 3.635, 0.0], [-7.269, 10.904, 0.0], [0.0, 0.0, 28.517]], "elements": ["O", "O", "O", "O", "O", "Sr", "Sr", "Sr", "Sr", "Sr", "O", "O", "O", "O", "O", "Sr", "Sr", "Sr", "Sr", "Sr", "O", "O", "O", "O", "O", "Sr", "Sr", "Sr", "Sr", "Sr", "O", "O", "O", "O", "O", "Sr", "Sr", "Sr", "Sr", "Sr", "Ti", "Ti", "Ti", "Ti", "Ti", "Ti", "Ti", "Ti", "Ti", "Ti", "Ti", "Ti", "Ti", "Ti", "Ti", "Ti", "Ti", "Ti", "Ti", "Ti", "Ti", "Ti", "Ti", "Ti", "Ti", "Ti", "Ti", "Ti", "Ti", "Ti", "Ti", "Ti", "Ti", "Ti", "Ti", "Ti"], "positions_angstrom": [[-1.817, 9.086, 5.555], [-5.452, 9.086, 5.555], [-5.452, 12.721, 5.555], [1.817, 5.451, 5.555], [-1.817, 5.451, 5.555], [-3.635, 7.269, 5.5], [-3.635, 10.904, 5.5], [-3.635, 14.538, 5.5], [-0.0, 3.634, 5.5], [-0.0, 7.269, 5.5], [-3.635, 7.27, 8.036], [-3.635, 10.904, 8.036], [0.0, 0.0, 8.036], [0.0, 3.635, 8.036], [0.0, 7.27, 8.036], [-1.817, 9.087, 8.036], [-5.452, 9.087, 8.036], [1.817, 1.817, 8.036], [1.817, 5.452, 8.036], [-1.817, 5.452, 8.036], [-1.816, 9.102, 10.638], [-5.431, 9.119, 10.603], [1.809, 1.813, 10.651], [1.804, 5.415, 10.62], [-1.819, 5.48, 10.609], [-3.632, 7.286, 10.591], [-3.607, 10.944, 10.607], [-0.006, -0.006, 10.595], [-0.04, 3.618, 10.615], [0.022, 7.277, 10.605], [-3.72, 7.377, 13.267], [-3.54, 11.017, 13.332], [-7.215, 10.796, 13.31], [-0.168, 3.578, 13.259], [0.102, 7.288, 13.221], [-1.788, 9.086, 13.199], [-5.337, 9.207, 13.1], [-5.524, 12.732, 13.228], [1.783, 5.272, 13.159], [-1.836, 5.599, 13.14], [3.196, 7.22, 15.273], [1.643, 5.02, 16.26], [5.251, 5.471, 16.253], [1.732, 9.491, 16.183], [0.312, 7.276, 15.212], [-0.313, 11.072, 15.339], [1.841, 12.524, 16.233], [-3.478, 14.198, 15.347], [0.239, 14.793, 15.338], [3.2, 9.256, 18.264], [2.352, 6.632, 18.051], [4.973, 7.195, 18.357], [0.724, 11.165, 18.159], [0.149, 8.314, 18.055], [-1.149, 13.284, 17.368], [-2.064, 10.478, 18.175], [4.029, 4.204, 18.104], [-0.222, 15.944, 18.13], [3.276, 7.52, 20.481], [2.469, 4.693, 20.481], [5.296, 5.501, 20.481], [1.257, 9.539, 20.481], [0.45, 6.712, 20.481], [-0.762, 11.559, 20.481], [2.065, 12.366, 20.481], [-2.781, 13.578, 20.481], [0.046, 14.386, 20.481], [2.873, 9.136, 22.794], [2.065, 6.308, 22.794], [4.892, 7.116, 22.794], [0.853, 11.155, 22.794], [0.046, 8.328, 22.794], [-1.166, 13.174, 22.794], [-1.974, 10.347, 22.794], [4.084, 4.289, 22.794], [-0.358, 16.001, 22.794]]}, "notes_on_the_results": {"warnings": ["The first layer's atoms have moved sideways against one another by 0.6 Å in rms, so that layer has turned or rearranged under the rest of the film, and the results are for that structure. In PET-MAD this placing takes 1.47 J/m² to part, against a median of 1.42 for all 16.", "The ceramic itself would cleave for less than the work of adhesion, at 1.51 J/m²."]}, "run_times": ["search of a film's placings with PET-MAD (76 atoms): 59 s on 16 vCPUs (AMD EPYC).", "r²SCAN+rVV10 relaxation of a slab, 5 runs (36 to 76 atoms): 51 to 509 s each on 16 vCPUs (AMD EPYC).", "r²SCAN+rVV10 levels of a slab (76 atoms): 89 s on 16 vCPUs (AMD EPYC)."]}